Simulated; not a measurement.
{"formula": "LaYbS3", "space_group": "Cmcm", "property": "band gap", "method": {"name": "HSE06, without phonons or spin–orbit coupling", "program": "dft", "known_error": "We have no test on such magnets, and in our tests on 44 magnetic insulators of 3d metals HSE06 missed the measured gap by 0.7 eV on average."}, "notes": ["Whether the gap is direct is judged in the zone of the magnetic cell, which is twice as large as the crystal's primitive cell and folds its bands.", "HSE06 with spin–orbit coupling isn't set up here for magnets.", "Spin–orbit coupling, which is left out, splits a partly filled f shell, and may change this gap markedly.", "The remaining notes are on the crystal's structure and ground state.", "r²SCAN binds trivalent Yb too weakly, by about 0.6 eV for each Yb atom beyond its usual error, and divalent YbCl₂ by 0.4, in our tests against measurement. It also puts Yb's filled 4f levels too high, which narrows the gap of a compound of divalent Yb or closes it.", "r²SCAN can give a metal moments that are too large, or that the real one lacks, and can choose the wrong order."], "caution": "The crystal's structure or ground state is in some doubt; see the notes after the results.", "structure": {"cell": {"a": 3.954, "b": 12.639, "c": 9.584}, "sites": [["La", "4c", 0, 0.2535, 0.25], ["Yb", "4a", 0, 0, 0], ["S", "4c", 0, 0.9164, 0.25], ["S", "8f", 0, 0.3586, 0.5636]], "relaxed_in": "r²SCAN", "starting_structure": "a measured one from the Crystallography Open Database"}, "values": {"band_gap_eV": 1.65, "gap_type": "indirect", "least_direct_gap_eV": 1.79, "band_gap_with_spin_orbit_eV": null, "sizes_of_the_largest_moments_within_atomic_spheres_μB": {"Yb": 0.97}}, "measured": ["Measured on LaYbS3 (Pnma): band gap 1.6 eV (diffuse reflectance)."], "ground_state": {"method": "r²SCAN", "program": "dft", "energy_above_hull_meV_per_atom": 52, "band_gap_eV": 0.0, "band_gap_with_spin_orbit_eV": 0.0, "magnetic_order": "antiferromagnetic"}, "notes_on_the_results": {"notes": ["The structure was relaxed as a metal's, since r²SCAN leaves it no gap.", "The remaining notes are on the crystal's structure and ground state.", "With an open 4f shell on Yb, the crystal may really have a gap: in our tests r²SCAN left none in NaYbS₂, to which HSE06 gave 2.2 eV.", "Spin–orbit coupling takes the ground state's density of states at the Fermi level from 0.16 to 0.23 per eV per atom."]}, "run_times": {"this_property": ["HSE06 single point with band energies, 2 runs (20 atoms, 36 k-points, spin-polarised): 32 min (bands at 5 k-points) and 36 min (bands at 3 k-points) on 32 vCPUs (AMD EPYC)."]}}